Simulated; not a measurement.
{"formula": "Y3MgIr3Zn2", "space_group": "Amm2", "property": "relaxed structure and formation energy", "method": {"name": "r²SCAN", "program": "our DFT code", "known_error": "On alloys and other crystals with few anions or none in our tests, it missed measured formation enthalpies by 0.05 eV per atom and volumes by 1.5% on average. Its competing phases and elements may have used any of our builds. Put on one zero, their energies agreed within 0.13 meV per atom in nine of ten, but about one magnetic run in fifty ended in another state."}, "notes": ["A learned potential took the relaxation's first steps, and DFT finished it. No distortion of lower symmetry was looked for, except any that an order of spins or orbitals brings, so the crystal may be unstable against one.", "The values with spin–orbit coupling rest on a further run, with no atom moved. All the others leave it out. In our tests on six compounds, our DFT code and VASP differed by 0.01 eV per atom on average in the coupling's effect on the formation energy.", "The hull is built from a list of measured and predicted phases of these elements, in the same method. Most of those were relaxed by a learned potential and then loosely by DFT, which in a few left the potential's cell as it was.", "In our tests the cohesive energies of 22 transition metals missed by 0.4 eV per atom on average, and a compound carries its elements' errors in proportion.", "The states at the Fermi level are averaged over about 0.1 eV.", "A label such as Y1 counts that element's sites, in the structure's order.", "The formation energy is relative to hcp Y (ferromagnetic in r²SCAN, unlike the real metal; the moments lower that metal by about 40 meV per Y atom), hcp Mg, fcc Ir and hcp Zn.", "Our list of phases has no other structure of this formula, so none was compared."], "structure": {"cell": {"a": 3.977, "b": 12.317, "c": 7.119}, "sites": [["Y", "2a", 0, 0, 0], ["Y", "4d", 0, 0.2087, 0.396], ["Mg", "2b", 0.5, 0, 0.3606], ["Ir", "2a", 0, 0, 0.6085], ["Ir", "4e", 0.5, 0.1671, 0.1], ["Zn", "4e", 0.5, 0.1233, 0.7188]], "relaxed_in": "r²SCAN", "before_relaxation": {"source": "a calculated one from the Open Quantum Materials Database", "space_group": "Amm2", "cell": {"a": 3.992, "b": 12.39, "c": 7.18}, "sites": [["Y", "2a", 0, 0, 0], ["Y", "4d", 0, 0.2083, 0.3969], ["Mg", "2b", 0.5, 0, 0.3596], ["Ir", "2a", 0, 0, 0.6074], ["Ir", "4e", 0.5, 0.1663, 0.101], ["Zn", "4e", 0.5, 0.1241, 0.7199]]}}, "values": {"formation_energy_eV_per_atom": -0.725, "energy_above_hull_meV_per_atom": 13, "cohesive_energy_eV_per_atom": 4.99, "band_gap_eV": 0.0, "states_at_fermi_level_per_eV_per_atom": 0.45, "unenhanced_sommerfeld_coefficient_mJ_per_K2_per_mol_of_atoms": 1.06, "density_g_per_cm3": 9.51, "volume_Å3_per_atom": 19.37, "magnetic_order": "none", "formation_energy_with_spin_orbit_eV_per_atom": -0.7, "band_gap_with_spin_orbit_eV": 0.0, "states_at_fermi_level_with_spin_orbit_per_eV_per_atom": 0.46, "dimensions_of_bonding": 3, "is_polar": true, "nearest_neighbours_Å": {"Ir–Zn": 2.62, "Mg–Ir": 2.66, "Y–Ir": 2.79}, "neighbours": {"Y1": "5 Ir (1 at 2.79 and 4 at 2.95 Å), 4 Zn at 3.20 Å, 2 Mg at 3.25 Å and 2 Y at 3.66 Å", "Y2": "5 Ir (2 at 2.90, 2 at 2.94 and 1 at 2.98 Å), 4 Zn (2 at 3.13 and 2 at 3.22 Å), 2 Mg at 3.26 Å and 3 Y (1 at 3.66 and 2 at 3.70 Å)", "Mg": "4 Ir (2 at 2.66 and 2 at 2.77 Å), 2 Zn at 2.97 Å and 6 Y (2 at 3.25 and 4 at 3.26 Å)", "Ir1": "4 Zn at 2.62 Å, 2 Mg at 2.66 Å and 3 Y (1 at 2.79 and 2 at 2.98 Å)", "Ir2": "2 Zn at 2.72 and 2.77 Å, 1 Mg at 2.77 Å and 6 Y (2 at 2.90, 2 at 2.94 and 2 at 2.95 Å)", "Zn": "4 Ir (2 at 2.62, 1 at 2.72 and 1 at 2.77 Å), 1 Mg at 2.97 Å, 1 Zn at 3.04 Å and 6 Y (2 at 3.13, 2 at 3.20 and 2 at 3.22 Å)"}, "shortest_distances_of_other_pairs_Å": {"Mg–Mg": 3.98, "Ir–Ir": 3.98}, "lowest_mixture_of_other_formulas": [{"formula": "YIrZn", "space_group": "Pnma", "share_of_atoms": 0.667, "formation_energy_eV_per_atom": -0.75, "structure_is_by_analogy": true}, {"formula": "YMgIr", "space_group": "Pnma", "share_of_atoms": 0.333, "formation_energy_eV_per_atom": -0.714, "structure_is_from": "OQMD"}], "energy_above_that_mixture_meV_per_atom": 13}, "notes_on_the_results": {"notes": ["No lower state came from starting with parallel spins."]}, "run_times": {"relaxation_and_ground_state": ["The learned potential PET-MAD, first guess at the structure, which DFT may not use (9 atoms): 12 s on 4 vCPUs (AMD EPYC).", "Our DFT code, r²SCAN single point, 5 runs (9 atoms): from 12 s (48 k-points, spin-polarised) to 37 s (528 k-points) on 4 vCPUs (AMD EPYC), summing to 2.1 min.", "Our DFT code, r²SCAN relaxation, 2 runs (9 atoms): 13 s (224 k-points, 5 steps) and 17 s (528 k-points, 4 steps) on 16 vCPUs (AMD EPYC).", "Our DFT code, r²SCAN single point with band energies (9 atoms, 240 k-points, bands at 198 k-points): 15 s on 16 vCPUs (AMD EPYC).", "Our DFT code, r²SCAN single point with density of states (9 atoms, 128 k-points, 1,024-point k-mesh for the density of states): 11 s on 16 vCPUs (AMD EPYC).", "Our DFT code, r²SCAN+SOC single point with density of states (9 atoms, 128 k-points, 1,024-point k-mesh for the density of states): 31 s on 16 vCPUs (AMD EPYC).", "Together these used 32 vCPU-minutes."]}}